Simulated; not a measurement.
{"formula": "La2Zn5Sn", "space_group": "Cmcm", "property": "electric field gradients and quadrupole couplings", "method": {"name": "r²SCAN", "program": "dft", "known_error": "In our tests on 74 crystals, 83 quadrupole couplings of various elements lay typically 10% from the measured ones, and within 25% four times in five, though small ones can be far off."}, "notes": ["The gradients are for atoms at rest. Vzz is the tensor's principal value of largest size. A coupling is the size of eQVzz/h, for the isotope's tabulated quadrupole moment Q (Stone, IAEA, INDC(NDS)-0833, 2021). A site's number counts its element's sites in the structure's order.", "Spin–orbit coupling is left out, which can move the gradients at and beside Sn. In our tests it moved some heavy elements' by next to nothing, and Bi's in Bi₂Se₃ by over half."], "caution": "Some of these results are doubtful; see the notes after them.", "values": {"sites": {"La1": {"Vzz_1e21_V_per_m2": -6.69, "asymmetry": 0.63, "Vzz_axis": "at 55° to its shortest bond (to Zn)", "isotope": "139La", "quadrupole_coupling_size_MHz": 33.3, "highest_NQR_line_MHz": 6.84}, "La2": {"Vzz_1e21_V_per_m2": 4.0, "asymmetry": 0.97, "Vzz_axis": "along c (towards a neighbouring Zn)", "isotope": "139La", "quadrupole_coupling_size_MHz": 19.9, "highest_NQR_line_MHz": 3.84}, "Zn1": {"Vzz_1e21_V_per_m2": 2.85, "asymmetry": 0.27, "isotope": "67Zn", "quadrupole_coupling_size_MHz": 8.42, "highest_NQR_line_MHz": 2.49}, "Zn2": {"Vzz_1e21_V_per_m2": 3.1, "asymmetry": 0.94, "isotope": "67Zn", "quadrupole_coupling_size_MHz": 9.15, "highest_NQR_line_MHz": 2.45}, "Zn3": {"Vzz_1e21_V_per_m2": 2.09, "asymmetry": 0.75, "isotope": "67Zn", "quadrupole_coupling_size_MHz": 6.17, "highest_NQR_line_MHz": 1.7}, "Sn": {"Vzz_1e21_V_per_m2": -7.93, "asymmetry": 0.34}}}, "structure": {"cell": {"a": 4.541, "b": 16.719, "c": 9.099}, "sites": [["La", "4a", 0, 0, 0], ["La", "4c", 0, 0.2079, 0.25], ["Zn", "4c", 0, 0.3971, 0.25], ["Zn", "8f", 0, 0.1847, 0.6096], ["Zn", "8f", 0, 0.3432, 0.5129], ["Sn", "4c", 0, 0.5573, 0.25]], "relaxed_in": "r²SCAN", "starting_structure": "a measured one from the Crystallography Open Database"}, "ground_state": {"method": "r²SCAN", "program": "dft", "energy_above_hull_meV_per_atom": 1, "magnetic_order": "none"}, "notes_on_the_results": {"notes": ["At Zn1, Zn2, Zn3 and Sn, a coarser mesh of k-points may change the gradient by up to a quarter, or by 0.04 × 10²¹ V/m² where it is small.", "Where the asymmetry is near 1, Vzz's sign and axis say little."]}, "run_times": {"this_property": ["r²SCAN single point with electric field gradients, 2 runs (16 atoms): 20 s (270 k-points) and 31 s (600 k-points) on 16 vCPUs (AMD EPYC)."]}}